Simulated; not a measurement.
{"formula": "CuNi2(PO4)2", "space_group": "P2_1/c", "property": "band gap and magnetic moments under pressure", "method": {"name": "r²SCAN+U (U = 2.4 eV on Ni), from cells of slightly less and more volume with the shape and atoms relaxed, at 0 K", "program": "dft", "known_error": "In our tests of r²SCAN on nine mostly stiff crystals without moments, the gap's dE/d ln V was on average 1.0 eV from the measured one and its dE/dP 7 meV per GPa, though a soft crystal's error per GPa can be many times that, and those tests say nothing of a magnet's slopes."}, "notes": ["The remaining notes are on the crystal's structure and ground state.", "r²SCAN+U can choose the wrong magnetic order, or give one to a crystal that really has none."], "caution": "Some of these results are doubtful; see the notes after them.", "structure": {"cell": {"a": 4.67, "b": 9.453, "c": 7.89, "beta": 125.63}, "sites": [["Cu", "2a", 0, 0, 0], ["Ni", "4e", 0.1763, 0.1247, 0.649], ["P", "4e", 0.3414, 0.6776, 0.3503], ["O", "4e", 0.0826, 0.584, 0.1598], ["O", "4e", 0.2195, 0.6699, 0.8258], ["O", "4e", 0.2963, 0.1748, 0.1163], ["O", "4e", 0.3874, 0.6121, 0.5458]], "relaxed_in": "r²SCAN+U (U = 2.4 eV on Ni)", "starting_structure": "a calculated one from the Materials Project"}, "values": {"gap_slope_with_pressure_meV_per_GPa": 8.4, "gap_slope_with_log_volume_eV": -0.89, "least_direct_gap_slope_with_log_volume_eV": -1.0, "log_moment_slope_with_log_volume": 0.02, "hydrostatic_bulk_modulus_GPa": 105}, "ground_state": {"method": "r²SCAN+U", "program": "dft", "energy_above_hull_meV_per_atom": 0, "band_gap_eV": 1.7, "magnetic_order": "ferrimagnetic"}, "notes_on_the_results": {"notes": ["With 2% less and more volume (steps of 0.02 in ln V), and the shape and atoms relaxed, in the same magnetic order, the pressure changes by +2.18 and −2.02 GPa, which is a bulk modulus of 105 GPa. Each 1% of volume changes a by 0.42%, b by 0.30% and c by 0.37%, and the angles too.", "The r²SCAN+U gap changes by +14 meV when squeezed and by −21 meV when stretched, so dE/d ln V is −0.89 eV and dE/dP is 8.4 meV per GPa.", "The least direct gap changes by +18 meV when squeezed and by −23 meV when stretched, so its dE/d ln V is −1.00 eV and its dE/dP is 9.6 meV per GPa.", "The integral of the spin density's size, which is 0.38 μB per atom, changes by −0.05% when squeezed and by +0.05% when stretched, so d ln m/d ln V is 0.02. The net moment doesn't change.", "A slope of under 1 eV in the volume is within the method's error, so even its sign is unsure.", "The remaining notes are on the crystal's structure and ground state.", "The crystal has moments on Cu, which has no U, and in our tests on such compounds the gap in r²SCAN+U was typically a third of HSE06's."]}, "run_times": {"this_property": ["r²SCAN+U relaxation in a fixed cell, 9 runs (26 atoms, 128 k-points, spin-polarised): from 36 s (2 steps) to 1.8 min (5 steps) on 16 vCPUs (AMD EPYC), summing to 9.8 min.", "r²SCAN+U single point with band energies, 3 runs (26 atoms, 128 k-points, spin-polarised): from 33 s (bands at 74 k-points) to 51 s (bands at 71 k-points) on 16 vCPUs (AMD EPYC), summing to 2.1 min.", "Together these used 3.2 vCPU-hours."]}}